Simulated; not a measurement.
{"material": "amorphous Hf₄₆Al₃₈Si₁₆ oxide", "nominal_atomic_percent": {"Al": 13.52, "Hf": 16.37, "O": 64.41, "Si": 5.69}, "how_its_cells_were_made": "The learned potential PET-MAD-S 1.6 cooled 6 melts of about 103 atoms (starting temperature 3700 to 4300 K) at 81 to 95 K/ps, with its pressure corrected to DFT's, to 45% of their starting temperature, and then to 300 K in a few ps. VASP, in r²SCAN+rVV10 without spin, then relaxed each glass's atoms and volume at 0 K. Springs kept the hot anions from pairing. So fast a quench leaves more disorder than a real glass has, and the composition may really crystallise or unmix.", "cell": "Number 4 of 6. One cell's values scatter about the glass's.", "atoms_in_the_cell": {"Al": 14, "Hf": 17, "O": 67, "Si": 6}, "structure": {"method": "A learned potential's quench, last relaxed in r²SCAN+rVV10 by our DFT code.", "cubic_cell_side_angstrom": 10.544, "positions_angstrom": {"Al": [[7.85, 1.45, 10.54], [9.72, 6.61, 7.68], [5.36, 6.37, 10.2], [4.61, 2.65, 3.71], [6.4, 3.11, 6.05], [2.48, 3.47, 8.58], [0.89, 5.78, 10.33], [4.29, 4.82, 2.05], [8.36, 5.12, 9.51], [8.87, 2.36, 8.05], [2.94, 0.75, 5.0], [7.11, 0.85, 4.74], [5.35, 3.62, 9.82], [1.93, 1.8, 2.66]], "Hf": [[7.78, 8.96, 2.92], [3.44, 7.84, 5.23], [0.83, 9.38, 3.18], [6.05, 6.19, 4.2], [9.14, 3.91, 5.06], [0.39, 6.88, 5.2], [5.86, 9.13, 10.47], [6.21, 5.81, 7.28], [0.47, 2.62, 0.09], [1.28, 9.19, 7.6], [2.4, 8.3, 0.57], [9.36, 6.28, 2.13], [7.05, 3.82, 1.86], [3.25, 0.86, 9.94], [4.58, 9.73, 2.89], [9.65, 9.58, 0.13], [3.38, 4.41, 5.81]], "O": [[6.37, 0.04, 3.38], [2.4, 9.64, 9.32], [2.1, 3.47, 3.19], [6.32, 1.12, 6.44], [7.58, 10.24, 0.2], [0.89, 9.71, 1.12], [1.45, 8.69, 5.23], [7.3, 9.5, 7.59], [8.81, 8.11, 1.31], [9.29, 8.02, 6.49], [3.64, 2.39, 5.25], [10.32, 9.11, 8.9], [4.89, 7.81, 3.84], [2.26, 6.11, 5.09], [2.66, 8.66, 2.68], [5.93, 5.56, 2.28], [8.13, 2.0, 1.76], [0.21, 2.76, 5.27], [3.68, 1.14, 3.17], [10.2, 1.47, 7.47], [6.7, 7.48, 9.95], [0.11, 2.07, 2.22], [6.11, 8.75, 1.86], [5.15, 3.94, 6.94], [2.21, 6.85, 9.57], [2.71, 5.64, 2.07], [4.3, 7.69, 0.33], [2.24, 1.79, 0.93], [7.89, 9.68, 5.03], [8.09, 6.02, 7.93], [8.11, 3.05, 6.63], [2.86, 5.16, 7.72], [7.56, 1.34, 8.68], [4.02, 2.68, 9.18], [8.68, 1.69, 4.26], [9.97, 6.04, 9.38], [0.84, 7.2, 7.31], [1.79, 0.57, 6.46], [6.73, 7.48, 6.03], [9.39, 10.35, 2.61], [7.0, 4.86, 5.48], [3.11, 8.05, 7.29], [5.28, 0.06, 8.9], [9.89, 5.42, 6.16], [1.93, 3.15, 6.95], [7.79, 7.02, 3.46], [9.17, 3.45, 9.4], [4.45, 4.55, 4.03], [4.62, 6.24, 5.89], [6.26, 2.48, 4.39], [10.11, 7.89, 3.6], [6.48, 4.83, 9.17], [0.29, 5.48, 3.57], [1.64, 1.83, 9.13], [1.44, 0.59, 3.9], [0.35, 4.58, 1.29], [0.7, 7.08, 1.03], [5.03, 3.16, 2.06], [4.09, 10.18, 0.85], [8.48, 4.41, 3.2], [3.92, 9.84, 4.98], [4.72, 6.6, 8.53], [6.59, 2.71, 0.09], [1.49, 4.22, 9.77], [4.55, 4.89, 0.23], [8.17, 5.2, 0.77], [9.65, 1.08, 10.38]], "Si": [[7.82, 8.64, 6.29], [6.53, 0.36, 7.88], [9.27, 1.44, 2.77], [0.86, 1.97, 6.54], [3.11, 6.68, 8.22], [1.43, 4.79, 2.57]]}}, "density": {"method": "The volume that VASP's r²SCAN+rVV10 gave after the learned potential's quench.", "known_error": "It was 4% from the measured density (root mean square) in 45 oxide glasses and dense films.", "g_per_cm3": 6.59}, "thermal_conductivity": {"method": "Calculated by the harmonic theory of Allen and Feldman, in r²SCAN+rVV10 without spin, by our plane-wave PAW DFT code. That relaxed the cell's atoms again at its volume, to 0.003 eV/Å, and found its force constants by perturbation theory, at 500 eV and Γ. They were interpolated to 4×4×4 wavevectors, with the long-ranged forces of the Born charges. A mode's diffusivity sums its couplings to the others by the heat flux, and we gave that sum's delta function a Gaussian's standard deviation of 1.3 meV, which is four spacings of the lower half of the modes. The modes have Bose–Einstein statistics, and the structure is frozen at every temperature. Anharmonicity, the long free paths of sound waves, any electrons' heat and a film's interfaces are left out.", "known_error": "It usually reads low, and it failed its check on films. For about 55 bulk oxide glasses at room temperature, it gave a median 0.8 of the measured value, and 0.65 to 1.1 for eight in ten. About a quarter of those were measured as diffusivities, which we multiplied by our own heat capacities. For 19 oxide and nitride films the median was 0.8 too, but that range was 0.5 to 1.6, and it predicted the changes between one laboratory's films no better than assuming none. In–Zn and In–Ga–Zn oxides read 0.45 to 0.75, and no oxide of Hf or Zr could be checked. Other temperatures are nearly unchecked, and the cold values can be much lower still, as Si₃N₄'s was at 100 K.", "at_300_k_w_per_m_k": 0.897, "along_x_y_and_z_at_300_k_w_per_m_k": [0.916, 0.843, 0.932], "by_temperature_w_per_m_k": {"100 K": 0.359, "150 K": 0.544, "200 K": 0.696, "250 K": 0.811, "300 K": 0.897, "400 K": 1.01, "500 K": 1.07, "600 K": 1.11}}, "dielectric_response": {"method": "Perturbation theory in r²SCAN+rVV10 by our DFT code, on a shifted 2×2×2 mesh, with the ions' part from the harmonic modes at Γ. One soft mode can dominate that part in a cell.", "known_error": "These weren't themselves checked against measurements. In 356 oxide cells both constants were a median 2% above those of a method in VASP, whose static constant erred by about 25% against measured oxides. That one was 1.6 to 1.8 times too high for five of nine films with much La or Zr, and only 0.4 to 0.6 of the four highest measured constants, those of Nb₂O₅, SrTa₂O₆, LaLuO₃ and a bismuth borate.", "electronic_dielectric_constant": 3.6, "static_dielectric_constant": 12.8, "mean_born_charges_e": {"Al": 2.96, "Hf": 4.76, "O": -2.14, "Si": 3.49}}, "run_times": ["r²SCAN+rVV10 relaxation, perturbation theory with a field and Allen–Feldman sums in our DFT code (104 atoms): 657 s on 16 vCPUs (AMD EPYC)."]}